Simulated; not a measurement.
{"material": "amorphous Hf₀.₆Mg₀.₄O₁.₆ on Si", "family": "amorphous insulators on silicon, germanium and other cubic channels", "design": {"channel": "Si", "host": "Hf", "guest": "Mg", "share": 0.4, "nitrogen": 0}, "what": "one cell of amorphous Hf₀.₆Mg₀.₄O₁.₆", "formula": "Hf24Mg16O64", "method": "Quenched from the melt with the learned potential PET-MAD, which also gave the vibrations, and relaxed with its cell in r²SCAN (our DFT code). The gap with vibrations is from one snapshot, so its difference from the gap at rest is noisy. A gap is at Γ. It passes over one filled level for every 20 anions, and up to as many empty ones that are spread over fewer than ten atoms. The optical permittivity is from r²SCAN in VASP.", "check_against_measurements": {"summary": "This method failed its check, against internal photoemission from one group on 12 channels and photoemission from seven groups on silicon. Between channels, a change in the insulator's conduction edge over the channel's valence edge was 0.68 eV off (root mean square), where 0.5 was allowed and predicting no change gives 0.70. A change of insulator was 0.69 eV off for electrons, against 0.64, and 0.87 for holes, against 0.92. Without silica, both were about twice as far off as predicting no change. Against internal photoemission, the conduction edges of insulators other than silica lay 0.5 eV too low on silicon, on average, and 0.5 eV too high on germanium. Barriers for holes were 0.7 eV too high on average, and Al₂O₃'s and HfO₂'s on silicon 0.9 to 2.3 eV too high. Nine of the alloy channels weren't compared, SiGe among them. The channel's gap, which the barrier for electrons subtracts, is unchecked, as are the density, the permittivity and the bonds.", "properties": {}}, "caveats": ["By our own rule, a cell is partly crystallised if its cations' strongest Bragg peak is over half a perfect crystal's. Glassy ones have 0.15 to 0.4 of it, and some lie between.", "The hybrid's gaps of these glasses can miss those of real films by about 2 eV either way. Silica's is 9.9 eV against a measured 8.9 (Afanas'ev and Stesmans, 2000)."], "quench_ps": 14.1, "partly_crystallised": false, "density_g_cm3": 7.378, "optical_permittivity_zz": 3.724, "gap_ev": {"r2scan": 4.513, "hse06": 5.562, "dielectric_dependent_pbe0": 6.486, "dielectric_dependent_pbe0_with_vibrations": 6.248}, "cations": {"Hf": {"anions_around": 6.458, "median_bond_angstrom": 2.117}, "Mg": {"anions_around": 5.125, "median_bond_angstrom": 2.036}}, "largest_force_left_ev_angstrom": 0.027, "structure_from_learned_potential": {"lattice_angstrom": [[10.911, 0.0, 0.0], [0.0, 10.911, 0.0], [0.0, 0.0, 10.911]], "sites_fractional": [["O", 0.7166, 0.669, 0.1487], ["Hf", 0.6919, 0.1699, 0.7667], ["Hf", 0.8926, 0.959, 0.6855], ["Hf", 0.8982, 0.6339, 0.091], ["O", 0.3211, 0.7357, 0.2429], ["O", 0.1475, 0.452, 0.4976], ["O", 0.0081, 0.5313, 0.2908], ["Hf", 0.574, 0.3024, 0.2879], ["Hf", 0.2055, 0.0717, 0.6108], ["Mg", 0.3281, 0.4899, 0.4568], ["O", 0.8575, 0.1541, 0.6646], ["O", 0.9424, 0.2704, 0.3542], ["Hf", 0.8345, 0.2343, 0.4903], ["Mg", 0.6992, 0.6515, 0.3206], ["O", 0.4725, 0.6595, 0.0559], ["O", 0.3074, 0.6909, 0.5171], ["O", 0.9027, 0.399, 0.5698], ["O", 0.6458, 0.538, 0.6508], ["Hf", 0.4913, 0.4787, 0.7577], ["O", 0.971, 0.4866, 0.7908], ["Mg", 0.3916, 0.7874, 0.6592], ["Hf", 0.0786, 0.8955, 0.1735], ["O", 0.7136, 0.8465, 0.3448], ["O", 0.4966, 0.3812, 0.1258], ["O", 0.239, 0.8878, 0.6834], ["Mg", 0.6133, 0.4778, 0.473], ["O", 0.7825, 0.0747, 0.4131], ["Mg", 0.9005, 0.9059, 0.9473], ["O", 0.2912, 0.8221, 0.9632], ["Hf", 0.9803, 0.5408, 0.4744], ["O", 0.4189, 0.1879, 0.2002], ["O", 0.6202, 0.525, 0.8946], ["Mg", 0.8626, 0.13, 0.2494], ["O", 0.7872, 0.0053, 0.8326], ["O", 0.5658, 0.6449, 0.4393], ["O", 0.9989, 0.8617, 0.7993], ["O", 0.2512, 0.9737, 0.1944], ["Hf", 0.6, 0.5312, 0.0855], ["O", 0.6858, 0.188, 0.1927], ["O", 0.4215, 0.6558, 0.7765], ["O", 0.2919, 0.185, 0.4653], ["Mg", 0.8829, 0.9128, 0.4074], ["Hf", 0.6912, 0.7144, 0.5734], ["O", 0.9736, 0.9922, 0.2766], ["Mg", 0.0002, 0.6795, 0.7737], ["O", 0.4716, 0.9206, 0.3481], ["Hf", 0.1817, 0.6254, 0.2333], ["O", 0.022, 0.9417, 0.5516], ["O", 0.9856, 0.2641, 0.895], ["Hf", 0.5472, 0.1199, 0.0699], ["O", 0.2487, 0.9586, 0.46], ["O", 0.5565, 0.9434, 0.0973], ["Mg", 0.7015, 0.8511, 0.1623], ["O", 0.0601, 0.9782, 0.0104], ["O", 0.3585, 0.1533, 0.6785], ["O", 0.175, 0.1023, 0.8109], ["O", 0.6757, 0.3105, 0.4654], ["O", 0.4286, 0.1418, 0.9373], ["O", 0.3723, 0.441, 0.6243], ["Hf", 0.1549, 0.804, 0.517], ["O", 0.9971, 0.4626, 0.0575], ["O", 0.4636, 0.3736, 0.424], ["O", 0.1713, 0.2811, 0.2476], ["O", 0.7886, 0.3355, 0.7986], ["O", 0.872, 0.6575, 0.9198], ["Hf", 0.3301, 0.6505, 0.9373], ["Hf", 0.4726, 0.237, 0.5575], ["Hf", 0.3462, 0.0559, 0.3316], ["Mg", 0.0091, 0.3588, 0.211], ["O", 0.0736, 0.7117, 0.1071], ["O", 0.5507, 0.2976, 0.7257], ["Hf", 0.6177, 0.9751, 0.4608], ["Mg", 0.1354, 0.2802, 0.4265], ["O", 0.0598, 0.659, 0.5971], ["Hf", 0.9878, 0.3072, 0.7163], ["O", 0.2081, 0.2848, 0.0002], ["Hf", 0.8286, 0.2973, 0.9946], ["O", 0.6092, 0.0978, 0.6165], ["O", 0.7748, 0.4588, 0.0515], ["O", 0.8192, 0.685, 0.7032], ["Hf", 0.1196, 0.4462, 0.9252], ["Mg", 0.4273, 0.7509, 0.3913], ["O", 0.1713, 0.6045, 0.8337], ["Hf", 0.3048, 0.3558, 0.1524], ["O", 0.2371, 0.5247, 0.0624], ["O", 0.545, 0.8408, 0.5792], ["O", 0.9371, 0.2134, 0.1126], ["O", 0.7777, 0.8865, 0.5673], ["O", 0.0903, 0.7631, 0.3485], ["O", 0.2943, 0.4873, 0.2833], ["Mg", 0.204, 0.5153, 0.6659], ["O", 0.6487, 0.4734, 0.2773], ["O", 0.1649, 0.3558, 0.7588], ["O", 0.3682, 0.4216, 0.8822], ["Hf", 0.3121, 0.237, 0.8394], ["Mg", 0.1723, 0.9218, 0.8612], ["Hf", 0.7816, 0.5336, 0.8013], ["O", 0.8745, 0.834, 0.1064], ["O", 0.0705, 0.1985, 0.5804], ["O", 0.6805, 0.1889, 0.9541], ["Mg", 0.3899, 0.8506, 0.1196], ["O", 0.8134, 0.629, 0.4551], ["O", 0.5203, 0.1344, 0.405], ["Mg", 0.0798, 0.1537, 0.0005]]}, "structure_after_r2scan": {"lattice_angstrom": [[10.782, 0.15, -0.22], [0.15, 10.506, -0.014], [-0.22, -0.014, 11.326]], "sites_fractional": [["O", 0.7147, 0.6742, 0.155], ["Hf", 0.6971, 0.1693, 0.7637], ["Hf", 0.8898, 0.9508, 0.6781], ["Hf", 0.8962, 0.6316, 0.1058], ["O", 0.2433, 0.7159, 0.3476], ["O", 0.1524, 0.4845, 0.4427], ["O", 0.9713, 0.5294, 0.2778], ["Hf", 0.5803, 0.3032, 0.2946], ["Hf", 0.1954, 0.0651, 0.5983], ["Mg", 0.3885, 0.5204, 0.4521], ["O", 0.8655, 0.1525, 0.6641], ["O", 0.9709, 0.2518, 0.3431], ["Hf", 0.8743, 0.2248, 0.4816], ["Mg", 0.6695, 0.6619, 0.3219], ["O", 0.4622, 0.6714, 0.0754], ["O", 0.3135, 0.6777, 0.559], ["O", 0.9098, 0.4076, 0.5671], ["O", 0.6399, 0.5398, 0.6628], ["Hf", 0.4886, 0.4766, 0.7632], ["O", 0.9604, 0.4945, 0.7984], ["Mg", 0.3898, 0.7952, 0.6787], ["Hf", 0.0794, 0.8909, 0.1579], ["O", 0.7142, 0.8496, 0.3362], ["O", 0.5139, 0.3566, 0.1048], ["O", 0.2312, 0.8876, 0.6809], ["Mg", 0.6574, 0.4708, 0.4852], ["O", 0.7969, 0.0686, 0.4122], ["Mg", 0.8913, 0.8776, 0.9343], ["O", 0.2925, 0.832, 0.9579], ["Hf", 0.9661, 0.5625, 0.4614], ["O", 0.4128, 0.184, 0.2031], ["O", 0.6179, 0.5233, 0.9027], ["Mg", 0.8684, 0.1225, 0.2436], ["O", 0.7791, 0.9947, 0.8162], ["O", 0.5436, 0.6386, 0.4485], ["O", 0.9991, 0.8578, 0.7934], ["O", 0.26, 0.9566, 0.1921], ["Hf", 0.5981, 0.532, 0.0907], ["O", 0.6873, 0.1793, 0.2004], ["O", 0.4235, 0.6606, 0.7922], ["O", 0.2879, 0.1839, 0.456], ["Mg", 0.8932, 0.8979, 0.4009], ["Hf", 0.6753, 0.7149, 0.5803], ["O", 0.9895, 0.9813, 0.2768], ["Mg", 0.0062, 0.6747, 0.7661], ["O", 0.4768, 0.9116, 0.3396], ["Hf", 0.1762, 0.5683, 0.2604], ["O", 0.0283, 0.9522, 0.5566], ["O", 0.9892, 0.272, 0.8908], ["Hf", 0.5536, 0.1399, 0.064], ["O", 0.2617, 0.9435, 0.4613], ["O", 0.563, 0.9555, 0.0917], ["Mg", 0.7076, 0.8614, 0.1614], ["O", 0.0582, 0.9685, 0.9987], ["O", 0.3492, 0.1426, 0.6744], ["O", 0.1641, 0.1081, 0.8025], ["O", 0.7278, 0.3169, 0.4177], ["O", 0.4238, 0.1385, 0.9363], ["O", 0.3743, 0.4258, 0.6208], ["Hf", 0.1555, 0.7868, 0.5104], ["O", 0.9964, 0.4623, 0.0497], ["O", 0.5054, 0.3736, 0.4512], ["O", 0.1696, 0.3412, 0.236], ["O", 0.7836, 0.3413, 0.7967], ["O", 0.8599, 0.6713, 0.9333], ["Hf", 0.3277, 0.65, 0.942], ["Hf", 0.4618, 0.2337, 0.5635], ["Hf", 0.3492, 0.05, 0.3281], ["Mg", 0.9925, 0.3558, 0.2011], ["O", 0.0778, 0.6988, 0.1471], ["O", 0.5358, 0.2849, 0.7407], ["Hf", 0.6281, 0.9796, 0.4506], ["Mg", 0.1437, 0.2968, 0.4098], ["O", 0.0676, 0.6404, 0.6073], ["Hf", 0.9857, 0.3135, 0.715], ["O", 0.2136, 0.2787, 0.9924], ["Hf", 0.8351, 0.3035, 0.9866], ["O", 0.6172, 0.1101, 0.6066], ["O", 0.7766, 0.456, 0.0714], ["O", 0.811, 0.7018, 0.71], ["Hf", 0.119, 0.4491, 0.9242], ["Mg", 0.4096, 0.7759, 0.4318], ["O", 0.16, 0.6218, 0.858], ["Hf", 0.3186, 0.3536, 0.1377], ["O", 0.2412, 0.5228, 0.0662], ["O", 0.5321, 0.8497, 0.5744], ["O", 0.9373, 0.2041, 0.1033], ["O", 0.7743, 0.8791, 0.556], ["O", 0.0003, 0.7431, 0.411], ["O", 0.3523, 0.4828, 0.274], ["Mg", 0.2128, 0.518, 0.6311], ["O", 0.6253, 0.4858, 0.2681], ["O", 0.1618, 0.3712, 0.7505], ["O", 0.3607, 0.4291, 0.8798], ["Hf", 0.3106, 0.2344, 0.8292], ["Mg", 0.1673, 0.9197, 0.8494], ["Hf", 0.7768, 0.5505, 0.8117], ["O", 0.8791, 0.8401, 0.1043], ["O", 0.0695, 0.216, 0.5679], ["O", 0.6896, 0.1875, 0.9509], ["Mg", 0.4031, 0.8668, 0.0973], ["O", 0.7798, 0.6121, 0.4627], ["O", 0.518, 0.1364, 0.4055], ["Mg", 0.0832, 0.1476, 0.9822]]}, "run_times": ["r²SCAN and HSE06 on the channel's crystal in our DFT code (8 atoms): 26 s on 16 vCPUs (Intel Xeon).", "melt, quench and vibrations of the glass with PET-MAD, 6 runs (104 atoms): 1,534 to 2,556 s each on 4 vCPUs (AMD EPYC).", "r²SCAN relaxation of the glass in our DFT code, 6 runs (104 atoms): 89 to 651 s each on 16 vCPUs (AMD EPYC, Intel Xeon).", "levels of the glass in our DFT code, once with HSE06 and twice with dielectric-dependent PBE0, 6 runs (104 atoms): 507 to 1,567 s each on 16 vCPUs (AMD EPYC, Intel Xeon).", "melt and quench of the insulator on the channel with PET-MAD, 10 runs (221 atoms): 489 to 1,217 s each on 16 vCPUs (AMD EPYC, Intel Xeon).", "r²SCAN relaxation of the stack in our DFT code, 10 runs (221 atoms): 156 to 453 s each on 16 vCPUs (AMD EPYC, Intel Xeon)."]}